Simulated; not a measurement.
{"formula": "Ca3MgO4", "space_group": "P4/mmm", "property": "spin–orbit splittings at the band edges", "method": {"name": "r²SCAN with spin–orbit coupling", "program": "dft", "known_error": "In our tests on 11 semiconductors with no atom heavier than tellurium, r²SCAN's split-off energies were typically 5% under the measured ones (in Carrier and Wei, arXiv:cond-mat/0403409), while its gaps are usually too narrow, and its spin splittings have had only one test against measurement (Sakano et al., arXiv:1205.3005)."}, "notes": ["The bands, and so the gap, were made self-consistent with spin–orbit coupling, with no atom moved.", "The crystal has an inversion, which with time reversal keeps every level twofold, so no band's spins are split.", "The remaining notes are on the crystal's structure and ground state.", "The gap in r²SCAN is typically 20 to 30% too narrow, by our tests."], "values": {"r²SCAN_gap_without_the_coupling_eV": 4.39, "r²SCAN_gap_with_the_coupling_eV": 4.37, "valence_top_at": "Γ", "conduction_bottom_at": "Γ", "valence_spin_splitting_meV": 0, "valence_spin_splitting_coefficient_α_eV_Å": 0, "conduction_spin_splitting_meV": 0, "conduction_spin_splitting_coefficient_α_eV_Å": 0}, "structure": {"cell": {"a": 3.323, "c": 9.293}, "sites": [["Ca", "1a", 0, 0, 0], ["Ca", "2h", 0.5, 0.5, 0.2602], ["Mg", "1b", 0, 0, 0.5], ["O", "1c", 0.5, 0.5, 0], ["O", "1d", 0.5, 0.5, 0.5], ["O", "2g", 0, 0, 0.2668]], "relaxed_in": "r²SCAN", "starting_structure": "a calculated one from the Alexandria database"}, "ground_state": {"method": "r²SCAN", "program": "dft", "energy_above_hull_meV_per_atom": 90, "magnetic_order": "none"}, "notes_on_the_results": {"notes": ["Without the coupling, neither edge is a threefold level that lies clear of the other bands, so no split-off energy is given."]}, "run_times": {"this_property": ["r²SCAN+SOC single point with band energies (8 atoms, 100 k-points, with a search for the band edges over many further k-points): 7 s on 16 vCPUs (AMD EPYC)."]}}